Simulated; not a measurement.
{"series": "Knocking atoms off amorphous HfO₂ with 6.7 OH per nm², then modified (added HCl: 8 in the cell, or 6.7 per nm²), along the normal", "what_changes": "the kicked atoms", "about": "These values are gathered from the members' own records, and the series may have further members that aren't given here. A pair of members is compared in the methods that have both. The methods disagree on it if two put it in opposite orders, each by more than any stated margin, and it's otherwise too close to tell if one is within that margin. Signs are counted likewise. A percentage is null where the mean size is within the margin. Agreement between methods doesn't show that they're right.", "quantities": [{"quantity": "the least kick that takes it off, in eV", "methods_and_checks": ["Molecular dynamics in r²SCAN in VASP, on few k-points, with each threshold found to within 3%. Where surfaces are compared, each has one site, chosen for its few bonds to the host, and beside a foreign atom if any is. It needn't be the easiest site. A group's atoms all get the same velocity, and the threshold for a recoil of just one of them could be quite different. A sample was searched again in other functionals. Three thresholds in r²SCAN were checked against electron-beam damage. A threshold's largest part is the energy to free an atom, which was checked by 24 elements' cohesive energies, without zero-point or spin–orbit terms. In r²SCAN those are a mean of 0.36 eV (6%) off, and the differences between elements 0.51 eV (25%), of which 94% have the right sign. The three thresholds meet the marks that were set beforehand, and those differences miss theirs, of 20%. Neither check has a surface of this sort, so it's unchecked."], "members": [{"member": "Cl from atom 112, with 0 bonds to the rest", "note": "The search was stopped unfinished, for want of computing time. A kick of 2.11 eV took the Cl off, as ClH(OH₂)₂. The threshold may be much lower. Its own record lists doubts."}, {"member": "HfCl₃(OH₂) from atom 63, with 2 bonds to O", "note": "HfCl₃(OH)(OH₂) leaves. Its own record lists doubts.", "r²SCAN": 4.82}, {"member": "H₃O from atom 85, with 0 bonds to the rest", "note": "H₂O leaves. Its own record lists doubts.", "r²SCAN": 3.35}]}, {"quantity": "the frozen removal energy, in eV", "methods_and_checks": ["In VASP, on few k-points. The energy to take the kicked atoms far away with every atom frozen, theirs and the slab's, as single points on the r²SCAN structure. The slab and the free atoms are each neutral, and each the lowest that a few starting spins led to. The other methods start from r²SCAN's electronic states, and only rVV10 has long-range dispersion. Nothing relaxes, so it's more than a desorption energy. It can't be measured."], "members": [{"member": "Cl from atom 112, with 0 bonds to the rest", "note": "Its own record lists doubts.", "r²SCAN": 5.58, "r²SCAN+rVV10": 5.68, "PBEsol": 5.69, "RPBE": 5.2, "HSE06": 5.58}, {"member": "HfCl₃(OH₂) from atom 63, with 2 bonds to O", "note": "Its own record lists doubts.", "r²SCAN": 9.13, "r²SCAN+rVV10": 9.75, "PBEsol": 9.05, "RPBE": 7.17, "HSE06": 8.87}, {"member": "H₃O from atom 85, with 0 bonds to the rest", "note": "Its own record lists doubts.", "r²SCAN": 6.7, "r²SCAN+rVV10": 6.82, "PBEsol": 6.54, "RPBE": 5.84, "HSE06": 7.11}], "agreement": {"margin": 0.1, "all methods": {"on_each_member's_sign": {"agree": 3, "disagree": 0}, "on_each_pair's_order": {"agree": 3, "disagree": 0}}, "r²SCAN+rVV10 against r²SCAN": {"on_each_member's_sign": {"agree": 3, "disagree": 0}, "on_each_pair's_order": {"agree": 3, "disagree": 0}, "mean_difference": 0.28, "mean_absolute_difference_as_percent_of_the_mean_size": 3.9, "mean_absolute_difference_in_changes_between_members_as_percent_of_their_mean_size": 14.6}, "PBEsol against r²SCAN": {"on_each_member's_sign": {"agree": 3, "disagree": 0}, "on_each_pair's_order": {"agree": 3, "disagree": 0}, "mean_difference": -0.0433, "mean_absolute_difference_as_percent_of_the_mean_size": 1.6, "mean_absolute_difference_in_changes_between_members_as_percent_of_their_mean_size": 7.6}, "RPBE against r²SCAN": {"on_each_member's_sign": {"agree": 3, "disagree": 0}, "on_each_pair's_order": {"agree": 3, "disagree": 0}, "mean_difference": -1.07, "mean_absolute_difference_as_percent_of_the_mean_size": 14.9, "mean_absolute_difference_in_changes_between_members_as_percent_of_their_mean_size": 44.5}, "HSE06 against r²SCAN": {"on_each_member's_sign": {"agree": 3, "disagree": 0}, "on_each_pair's_order": {"agree": 3, "disagree": 0}, "mean_difference": 0.05, "mean_absolute_difference_as_percent_of_the_mean_size": 3.1, "mean_absolute_difference_in_changes_between_members_as_percent_of_their_mean_size": 18.9}}}]}